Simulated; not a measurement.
{"formula": "C7H5CuN4S", "space_group": "P2_1/c", "property": "spin–orbit splittings at the band edges", "method": {"name": "r²SCAN with spin–orbit coupling", "program": "dft", "known_error": "In our tests on 11 semiconductors with no atom heavier than tellurium, r²SCAN's split-off energies were typically 5% under the measured ones (in Carrier and Wei, arXiv:cond-mat/0403409), while its gaps are usually too narrow, and its spin splittings have had only one test against measurement (Sakano et al., arXiv:1205.3005)."}, "notes": ["The bands, and so the gap, were made self-consistent with spin–orbit coupling, with no atom moved.", "The crystal has an inversion, which with time reversal keeps every level twofold, so no band's spins are split.", "Coordinates of k are in the reciprocal axes of the conventional cell.", "The remaining notes are on the crystal's structure and ground state.", "r²SCAN+rVV10 puts Cu's and Ag's filled d levels too high, so such a compound's gap is typically 0.6 to 1.1 eV too narrow, and can close."], "structure": {"cell": {"a": 17.023, "b": 6.369, "c": 7.262, "beta": 90.31}, "sites": [["Cu", "4e", 0.0486, 0.1022, 0.1846], ["C", "4e", 0.1231, 0.5096, 0.3236], ["C", "4e", 0.27, 0.5468, 0.2902], ["C", "4e", 0.2938, 0.1544, 0.7408], ["C", "4e", 0.3231, 0.6961, 0.355], ["C", "4e", 0.373, 0.2049, 0.7562], ["C", "4e", 0.4019, 0.6429, 0.3693], ["C", "4e", 0.427, 0.0572, 0.8195], ["N", "4e", 0.0647, 0.6453, 0.2857], ["N", "4e", 0.098, 0.6801, 0.7168], ["N", "4e", 0.1734, 0.6983, 0.7062], ["N", "4e", 0.1904, 0.6076, 0.2713], ["H", "4e", 0.2513, 0.2667, 0.6889], ["H", "4e", 0.3022, 0.6495, 0.8937], ["H", "4e", 0.3923, 0.1394, 0.2164], ["H", "4e", 0.4435, 0.7579, 0.4211], ["H", "4e", 0.4886, 0.0985, 0.8317], ["S", "4e", 0.1128, 0.2284, 0.9283]], "relaxed_in": "r²SCAN+rVV10", "starting_structure": "a measured one from the Crystallography Open Database"}, "values": {"r²SCAN_gap_without_the_coupling_eV": 1.57, "r²SCAN_gap_with_the_coupling_eV": 1.56, "valence_top_at": "near k = (0.25, 0, 0.12)", "conduction_bottom_at": "near k = (0.5, 0.29, 0)", "valence_spin_splitting_meV": 0, "valence_spin_splitting_coefficient_α_eV_Å": 0, "conduction_spin_splitting_meV": 0, "conduction_spin_splitting_coefficient_α_eV_Å": 0}, "ground_state": {"method": "r²SCAN+rVV10", "program": "dft", "energy_above_hull_meV_per_atom": 295, "magnetic_order": "none"}, "notes_on_the_results": {"notes": ["Without the coupling, neither edge is a threefold level that lies clear of the other bands, so no split-off energy is given.", "The remaining notes are on the crystal's structure and ground state.", "Its volume ends 7% smaller than in the measured structure from which it began. The calculation leaves out thermal and zero-point expansion."]}, "run_times": {"this_property": ["r²SCAN single point, 2 runs (72 atoms): 10 s (12 k-points) and 19 s (50 k-points) on 16 vCPUs (AMD EPYC).", "r²SCAN single point with band energies, 3 runs (72 atoms, 12 k-points): from 18 s (bands at 17 k-points) to 27 s (bands at 39 k-points) on 16 vCPUs (AMD EPYC), summing to 64 s.", "r²SCAN+SOC single point with band energies (72 atoms, 12 k-points, with a search for the band edges over many further k-points): 37 s on 16 vCPUs (AMD EPYC).", "Together these used 35 vCPU-minutes."]}}